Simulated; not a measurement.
{"formula": "Ba3(BO3)P", "space_group": "P6_3/mmc", "property": "orbital make-up of the electronic states", "method": {"name": "r²SCAN, with Löwdin's projections of the states", "program": "our DFT code", "known_error": "In our tests on 61 crystals, our DFT code and VASP agreed within 0.05 eV on a centre and 1 point on a share nine times in ten, but another choice of orbitals often changes a share by 10 to 60% of itself, and typically moves a centre by 0.1 eV, or by 0.3 for an early metal's d and 0.7 for a metal's p."}, "notes": ["Our DFT code projects the states on free atoms' orbitals, made orthogonal by Löwdin's method, and our own script averages over energy, so counts and shares are approximate.", "A shell's centre is the mean energy of the middle 80% of its filled states, over all its element's atoms, and its marks are the means around their 10% and 90% points. Its count includes its share of the bonds, so a formally empty shell has one too.", "What a shell has below the lowest energy that is counted, as in the 2s bands of N, O and F, is left out, so its count can be short.", "Energies are from the valence-band top, and states are counted down to −12 eV, or −17 for Ba 5p. A shell may have gaps between its marks, so its centre is a mean and needn't be a level. Weight in a distant band can pull a mark far out, and the centre too.", "The shares of the highest filled and the lowest empty state are means over any states that are degenerate with them. Those within 0.3 eV can differ, since a flatter band nearby can outweigh that state.", "The rest of the states lies in shells that aren't named, such as most elements' outer s, or in no orbital, as between the atoms. Most metals' empty p shells aren't projected on, so their neighbours' counts and shares take in part of that weight.", "The empty d shell of Ba is projected on for the shares, and not for the counts.", "The d shell of Ba is wide enough to take in part of the neighbours' states, so its weight in the filled states can be too high.", "These states are calculated without spin–orbit coupling, which would split Ba 5p.", "The remaining notes are on the crystal's structure and ground state.", "The gap in r²SCAN is typically 20 to 30% too narrow, by our tests."], "values": {"filled_shells": {"Ba 5p": {"electrons_per_atom": 5.9, "centre_eV": -12.97, "lower_mark_eV": -13.4, "upper_mark_eV": -12.0}, "B 2p": {"electrons_per_atom": 1.0, "centre_eV": -5.81, "lower_mark_eV": -6.3, "upper_mark_eV": -5.6}, "P 3p": {"electrons_per_atom": 4.9, "centre_eV": -0.67, "lower_mark_eV": -1.0, "upper_mark_eV": -0.3}, "O 2p": {"electrons_per_atom": 5.1, "centre_eV": -4.24, "lower_mark_eV": -6.7, "upper_mark_eV": -2.7}}, "shares_within_0.3_eV_of_the_valence_band_top_percent": {"P 3p": 79, "Ba 5d": 13, "O 2p": 1, "the rest": 7}, "shares_within_0.3_eV_of_the_conduction_band_bottom_percent": {"Ba 5d": 91, "O 2p": 3, "P 3p": 1, "B 2p": 1, "the rest": 5}, "shares_of_the_highest_filled_state_percent": {"P 3p": 84, "Ba 5d": 10, "the rest": 6}, "shares_of_the_lowest_empty_state_percent": {"Ba 5d": 99, "the rest": 1}}, "structure": {"cell": {"a": 5.515, "c": 13.621}, "sites": [["Ba", "2b", 0, 0, 0.25], ["Ba", "4f", "1/3", "2/3", 0.599], ["B", "2c", "1/3", "2/3", 0.25], ["P", "2a", 0, 0, 0], ["O", "6h", 0.4786, 0.9572, 0.25]], "relaxed_in": "r²SCAN", "starting_structure": "a measured one from the Crystallography Open Database"}, "ground_state": {"method": "r²SCAN", "program": "our DFT code", "energy_above_hull_meV_per_atom": 0, "magnetic_order": "none"}, "notes_on_the_results": {"notes": ["The highest energy at which Ba 5p holds most of the states is −12.20 eV, and the next band begins 3.90 eV above that."]}, "run_times": {"this_property": ["Our DFT code, r²SCAN single point with density of states, 2 runs (16 atoms, 108 k-points, 576-point k-mesh for the density of states): 9 to 19 s each on 16 vCPUs.", "Of these, the runs added for the analysis of the shells used 2.4 vCPU-minutes.", "Of these, the runs added for the analysis of the band edges used 5.1 vCPU-minutes."]}}